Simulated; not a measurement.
{"material": "amorphous C₇₆H₂₄ at 2.646 g/cm³", "nominal_atomic_percent": {"C": 76.0, "H": 24.0}, "how_its_cells_were_made": "Learned potentials (NEPs) cooled 6 melts of about 118 atoms (starting temperature 4000 K) at 8.8 to 560 K/ps, at the stated density. Of several coolings of each, the amorphous one of lowest energy was annealed by the learned potential PET-MAD. The amorphous ones were 6 from NEP89. VASP, in r²SCAN+rVV10 without spin, then relaxed each glass's atoms at 0 K. Springs hindered gas molecules from forming while it was hot. The density is an input. So fast a quench leaves far more dangling bonds than a real film has, and the composition may really crystallise or unmix.", "cell": "Number 4 of 6. One cell's values scatter about the glass's.", "atoms_in_the_cell": {"C": 89, "H": 28}, "structure": {"method": "A learned potential's quench, last relaxed in r²SCAN+rVV10 by our DFT code.", "cubic_cell_side_angstrom": 8.83, "positions_angstrom": {"C": [[3.46, 2.15, 2.37], [3.13, 7.81, 2.26], [2.49, 5.8, 3.2], [1.82, 0.49, 8.02], [4.34, 2.24, 5.93], [6.37, 6.43, 7.54], [6.19, 2.15, 2.48], [5.2, 4.1, 7.27], [7.45, 8.58, 7.97], [5.33, 2.64, 6.93], [1.93, 4.97, 6.71], [6.64, 1.37, 1.47], [0.75, 1.35, 7.35], [3.24, 5.83, 7.12], [7.82, 2.42, 5.69], [4.55, 5.65, 1.93], [0.26, 2.6, 3.14], [8.48, 3.85, 2.58], [6.01, 5.22, 6.7], [8.12, 8.5, 0.58], [5.99, 3.58, 2.11], [6.75, 0.38, 3.96], [3.8, 1.19, 1.43], [6.54, 1.76, 3.76], [0.5, 5.53, 7.0], [4.33, 5.23, 4.9], [2.49, 6.15, 0.66], [4.91, 4.06, 4.13], [2.77, 0.46, 5.46], [7.03, 4.35, 2.91], [6.09, 6.34, 0.17], [1.57, 7.68, 7.61], [6.54, 2.17, 0.21], [1.46, 7.11, 0.14], [4.38, 7.67, 4.99], [8.61, 3.82, 1.04], [7.68, 1.06, 6.04], [4.04, 1.77, 0.01], [3.08, 7.87, 5.64], [7.08, 5.77, 2.44], [4.83, 5.56, 0.42], [3.34, 2.06, 3.78], [0.3, 7.01, 6.88], [0.65, 2.9, 7.55], [0.4, 4.85, 3.38], [0.43, 7.51, 0.91], [5.45, 1.68, 8.16], [0.12, 7.47, 5.46], [7.14, 0.04, 1.66], [6.94, 5.13, 5.43], [4.02, 8.68, 1.69], [4.22, 2.77, 4.64], [3.17, 1.08, 7.76], [8.45, 4.73, 5.93], [3.64, 6.19, 8.56], [1.84, 8.13, 2.63], [7.42, 7.55, 5.61], [7.08, 0.08, 5.25], [0.62, 4.77, 4.77], [3.22, 6.35, 2.05], [6.96, 2.74, 4.62], [1.87, 5.06, 5.24], [7.23, 5.78, 0.95], [2.93, 5.34, 4.42], [7.45, 4.42, 0.4], [3.84, 3.32, 0.36], [5.02, 4.16, 8.77], [4.45, 5.12, 6.43], [1.17, 5.83, 2.83], [1.92, 3.46, 6.91], [1.47, 0.52, 3.32], [0.67, 3.22, 0.22], [3.49, 1.23, 6.41], [6.51, 4.1, 4.34], [0.83, 1.59, 2.51], [5.08, 6.55, 4.77], [8.24, 0.72, 7.21], [2.55, 1.01, 4.23], [7.56, 7.3, 7.14], [4.69, 4.23, 2.56], [6.24, 3.59, 0.63], [6.65, 6.52, 4.77], [7.0, 6.82, 3.3], [5.89, 0.24, 7.84], [0.75, 7.18, 2.33], [6.91, 8.25, 2.91], [2.7, 7.17, 6.71], [3.57, 3.48, 1.85], [8.42, 3.34, 6.5]], "H": [[0.23, 5.26, 8.01], [0.53, 6.84, 4.69], [2.79, 3.12, 7.4], [2.98, 3.75, 8.71], [1.57, 2.8, 0.64], [1.71, 0.47, 0.27], [0.55, 8.45, 5.36], [8.67, 0.61, 0.56], [8.77, 7.44, 2.98], [1.96, 3.0, 5.93], [5.23, 6.34, 2.38], [5.93, 7.34, 0.55], [6.28, 2.55, 6.46], [1.08, 1.33, 6.31], [3.9, 7.26, 8.5], [4.88, 8.23, 1.24], [8.12, 6.33, 0.68], [4.88, 8.61, 4.86], [0.78, 1.46, 1.45], [5.63, 0.02, 6.82], [0.46, 2.63, 4.2], [7.58, 4.46, 8.16], [5.6, 7.11, 7.19], [2.01, 5.16, 0.67], [5.25, 8.45, 8.43], [2.63, 3.99, 2.03], [7.46, 2.15, 8.45], [0.65, 0.22, 3.97]]}}, "density": {"method": "It's an input.", "g_per_cm3": 2.65}, "pressure": {"method": "The static pressure at that density, in r²SCAN+rVV10 by our DFT code.", "known_error": "It was within 1.5 GPa of VASP's in 19 films. It depends on the quench, and isn't a prediction of a deposited film's stress.", "caution": "Some of these results are doubtful; see the notes after them.", "gpa": 16.2, "notes_on_the_results": {"caution": ["At this density the quenched network is strongly compressed, so the values below aren't those of a film that is free of stress."]}}, "thermal_conductivity": {"method": "Calculated by the harmonic theory of Allen and Feldman, in r²SCAN+rVV10 without spin, by our plane-wave PAW DFT code. That relaxed the cell's atoms again at its volume, to 0.003 eV/Å, and found its force constants by perturbation theory, at 500 eV and the k-point (¼, ¼, ¼). They were interpolated to 4×4×4 wavevectors. The long-ranged forces of the Born charges are left out in this cell, where the filled and empty levels at that k-point, which may be a defect's, lie within 0.5 eV, and the levels there are smeared by 0.05 eV. A mode's diffusivity sums its couplings to the others by the heat flux, and we gave that sum's delta function a Gaussian's standard deviation of 3 meV, which is four spacings of the lower half of the modes. The modes have Bose–Einstein statistics, and the structure is frozen at every temperature. Anharmonicity, the long free paths of sound waves, any electrons' heat and a film's interfaces are left out.", "known_error": "It failed its check, and can read far too low. For 17 films of silicon nitride, silicon and carbon at room temperature, it gave a median 0.7 of the measured value, and 0.4 to 1.0 for eight in ten. It told them apart no better than one constant does. Hydrogenated silicon came out at a third of the measured value, and a bulk diamond-like carbon at under a tenth. Three carbon films read 0.8 to 1.5 at room temperature, and 0.4 to 0.9 at 100 K.", "cautions": ["Some of these results are doubtful; see the notes after them."], "at_300_k_w_per_m_k": 1.84, "along_x_y_and_z_at_300_k_w_per_m_k": [1.44, 1.97, 2.09], "by_temperature_w_per_m_k": {"100 K": 0.417, "150 K": 0.795, "200 K": 1.18, "250 K": 1.53, "300 K": 1.84, "400 K": 2.3, "500 K": 2.62, "600 K": 2.84}, "notes_on_the_results": {"cautions": ["In this cell, halving or doubling the Gaussian changes the value at 300 K by 12%.", "In this cell, halving or doubling the Gaussian changes the value at 100 K by 36%."]}}, "run_times": ["r²SCAN+rVV10 relaxation, perturbation theory and Allen–Feldman sums in our DFT code (117 atoms): 398 s on 16 vCPUs (AMD EPYC)."]}